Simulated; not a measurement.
{"formula": "LaCo2Si2", "space_group": "I4/mmm", "property": "surface energy and work function", "of": {"face": "(1 0 1)", "termination": "Si, with Co at 0.40 Å beneath it as cut"}, "method": {"name": "r²SCAN on a slab", "program": "dft"}, "notes": ["Those differ slightly, which adds to the error of any difference between the runs, and can by itself fail a check.", "The slab is bare and stoichiometric. A learned potential (PET-OMat) chose its cut and starting positions, from which r²SCAN relaxed it.", "The remaining notes are on the crystal's structure and ground state.", "r²SCAN can give a metal moments that are too large, or that the real one lacks, and can choose the wrong order."], "caution": "Some of these results are doubtful; see the notes after them.", "values": {"surface_energy_J_per_m2": null, "work_function_eV": null}, "structure": {"cell": {"a": 4.017, "c": 10.055}, "sites": [["La", "2a", 0, 0, 0], ["Co", "4d", 0, 0.5, 0.25], ["Si", "4e", 0, 0, 0.3578]], "relaxed_in": "r²SCAN", "starting_structure": "a calculated one from the Materials Project", "slab": {"atoms": 30, "thickness_A": 11.2, "surface_cell": {"a": 5.79, "b": 8.03, "gamma": 69.2}}}, "ground_state": {"method": "r²SCAN", "program": "dft", "energy_above_hull_meV_per_atom": 0, "magnetic_order": "antiferromagnetic"}, "notes_on_the_results": {"notes": ["The slab, or the cell that it's set against, may not have kept the crystal's state of spins and orbitals. So its figures are unreliable, and none is given as a value.", "The cut breaks 18.4 La–Si (3.15 to 3.21 Å), 9.2 Co–Si (2.28 Å), 9.2 La–Co (3.22 Å), 4.6 Co–Co (2.81 Å) and 4.6 La–La (4.02 Å) bonds per nm², for the two new faces together.", "The remaining notes are on the crystal's structure and ground state.", "In its magnetic order, a distortion strains the crystal by up to 1.3%, which is averaged out in the structure that is given."], "on_the_method": {"known_error": "None applies, since it gives no value."}}, "run_times": {"this_property": ["The learned potential PET-OMat, first guess at the structure, which DFT may not use (10 atoms): 7 s on 4 vCPUs (AMD EPYC).", "The learned potential PET-OMat, screening and relaxations of candidate slabs, 3 runs (at most 96 atoms): from 40 s (1 face) to 2.2 min (12 faces) on 16 vCPUs (Intel Xeon), summing to 3.6 min.", "r²SCAN relaxation in a fixed cell, 4 runs (spin-polarised, cell with vacuum): from 49 s (30 atoms, 49 k-points, 5 steps) to 2.0 min (30 atoms, 35 k-points, 8 steps) on 16 vCPUs (AMD EPYC), summing to 6.0 min.", "r²SCAN single point, 7 runs (spin-polarised): from 31 s (10 atoms, 1,300 k-points) to 3.1 min (50 atoms, 49 k-points, cell with vacuum) on 16 vCPUs (AMD EPYC), summing to 10 min.", "r²SCAN relaxation in a fixed cell (30 atoms, 35 k-points, spin-polarised, cell with vacuum, 8 steps): 19 min on 16 vCPUs (AMD EPYC).", "Together these used 10 vCPU-hours.", "These runs were for 4 cuts of its faces together."]}}